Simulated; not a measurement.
{"formula": "Sc2MgRuC", "space_group": "P4/mmm", "property": "Bader charges", "method": {"name": "r²SCAN, with Bader's analysis of the density", "program": "our DFT code", "known_error": "In our tests on over 100 crystals, our DFT code's and VASP's mean charges of an element differed by 0.01 e in the median, and by about 0.3 e at most, in perchlorates, where our DFT code's match a calculation with all the electrons."}, "notes": ["A Bader charge is not an oxidation state: in a salt it's usually smaller, and in an alloy it also counts how the atoms share the space.", "Our own script averages the atoms' charges, and gives any maximum of the density on a bond between two like atoms of a non-metal or metalloid to those atoms.", "Electrons between the atoms, as in an electride, count as an atom's unless the density has a maximum there."], "caution": "Some of these results are doubtful; see the notes after them.", "values": {"mean_charges_e": {"Sc": 1.46, "Mg": null, "Ru": -1.61, "C": -1.69}, "mean_basin_volumes_Å3": {"Sc": 12.2, "Mg": 9.5, "Ru": 30.9, "C": 12.8}, "electrons_outside_the_atoms_per_formula_unit": null}, "structure": {"cell": {"a": 4.621, "c": 3.913}, "sites": [["Sc", "2e", 0, 0.5, 0.5], ["Mg", "1a", 0, 0, 0], ["Ru", "1c", 0.5, 0.5, 0], ["C", "1d", 0.5, 0.5, 0.5]], "relaxed_in": "r²SCAN", "starting_structure": "a calculated one from the Alexandria database"}, "ground_state": {"method": "r²SCAN", "program": "our DFT code", "energy_above_hull_meV_per_atom": 37, "magnetic_order": "none"}, "notes_on_the_results": {"notes": ["The density has maxima away from the nuclei, whose 0.75 electrons per formula unit belong to no atom.", "Some are so faint that a small change of the density could remove them. Mg has +1.12 e with them and about +0.37 without, so its charge is not settled.", "The basins leave out 7% of the cell, where the density is under 0.001 electrons per bohr³ or belongs to no atom."]}, "run_times": {"this_property": ["Our DFT code, r²SCAN single point with Bader charges (5 atoms, 1,024 k-points): 19 s on 4 vCPUs (AMD EPYC)."]}}